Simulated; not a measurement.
{"formula": "BeSe", "space_group": "F-43m", "property": "band gap", "method": {"name": "HSE06, without phonons or spin–orbit coupling, but for the values that name the coupling", "program": "dft", "known_error": "In our tests on 150 semiconductors to which it gave 1 to 4 eV, HSE06 missed the measured gap by 0.3 eV on average, and was up to about 1 eV too narrow in ionic ones."}, "notes": ["The change that spin–orbit coupling makes to the gap is from HSE06 made self-consistent with it.", "In our tests on 16 gaps under 4 eV, HSE06 with the coupling was 0.2 eV narrower than measured on average, and it can be 1 eV narrower in an ionic crystal."], "values": {"band_gap_eV": 3.49, "gap_type": "indirect", "valence_top_at": "Γ", "conduction_bottom_at": "X", "least_direct_gap_eV": 5.38, "least_direct_gap_at": "Γ", "band_gap_with_spin_orbit_eV": 3.34, "least_direct_gap_with_spin_orbit_eV": 5.23}, "measured": ["Measured: band gap 4.0 eV.", "Measured: band gap 4.3 eV (adamantine, 300 K).", "Measured: smallest direct gap 5.5 eV (zincblende, direct gap at zone centre)."], "structure": {"cell": {"a": 5.163}, "sites": [["Be", "4a", 0, 0, 0], ["Se", "4c", 0.25, 0.25, 0.25]], "relaxed_in": "r²SCAN", "starting_structure": "a calculated one from the Materials Project"}, "ground_state": {"method": "r²SCAN", "program": "dft", "energy_above_hull_meV_per_atom": 0, "band_gap_eV": 3.13, "magnetic_order": "none"}, "run_times": {"this_property": ["HSE06 single point with band energies (2 atoms, 5×5×5 k-mesh, bands at 2 k-points): 4 s on 16 vCPUs (AMD EPYC).", "r²SCAN+SOC single point with band energies (2 atoms, 6×6×6 k-mesh, with a search for the band edges): 8 s on 4 vCPUs (AMD EPYC).", "HSE06+SOC single point with band energies (2 atoms, 5×5×5 k-mesh, bands at 1 k-point): 14 s on 16 vCPUs (AMD EPYC).", "Together these used 5.3 vCPU-minutes."]}}